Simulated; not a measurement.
{"formula": "Y2CSb", "space_group": "P6_3/mmc", "property": "optical response and colour of a metal", "method": {"name": "r²SCAN", "program": "dft", "known_error": "In our tests on 21 metals, its reflectance near 633 nm missed the measured one by 4 percentage points in the median, but by 19 to 28 in copper, TiN and AuAl₂, and in an earlier test by 38 in VN."}, "notes": ["The spectrum is that of independent particles, without local fields or spin–orbit coupling. The free electrons' damping isn't calculated, but taken as 0.1 eV. The transitions between bands are smeared by 0.1 eV, and their lifetimes, which would smooth peaks and dips, are left out.", "The lowest plasmon is taken as the first energy at which ε₁ rises through zero with an ε₂ under 2, or under 5 if that zero is sharp. The strongest peak of energy loss can lie far higher. Over 8 eV ε₁ often grazes zero, so the plasmon can be many eV wide, and another zero could have counted. Its energy hasn't been tested against measurement."], "values": {"unscreened_plasma_energy_of_free_electrons_eV": 4.42, "least_unscreened_plasma_energy_over_polarisations_eV": 0.8, "polarisation_of_plasmon_and_onset": "across c", "lowest_plasmon_eV": 15.54, "interband_onset_eV": null, "reflectance_percent": {"450 nm": 47, "550 nm": 52, "633 nm": 48, "650 nm": 49}, "permittivity_at_633_nm": {"ε1": 2.0, "ε2": 12}, "interband_ε2": {"0.5 eV": 17, "0.75 eV": 15, "1 eV": 9.3, "1.25 eV": 14, "1.5 eV": 15, "2 eV": 12, "3 eV": 6.6, "5 eV": 8.4}, "colour_CIELAB": {"L*": 76, "a*": -4, "b*": 4, "C*": 6}, "sunlight_absorbed_by_an_opaque_piece_percent": 47, "daylight_through_a_10_nm_film_percent": 32, "width_of_hyperbolic_range_eV": 0.71, "absorption_of_a_small_sphere_in_water_um2_per_um3": {"400 to 700 nm": 26, "700 to 1350 nm": 6.2}, "mean_interband_ε2_from_800_to_2500_nm": 14}, "structure": {"cell": {"a": 3.698, "c": 14.957}, "sites": [["Y", "4f", "1/3", "2/3", 0.5889], ["C", "2a", 0, 0, 0], ["Sb", "2c", "1/3", "2/3", 0.25]], "relaxed_in": "r²SCAN", "starting_structure": "a calculated one from the Alexandria database"}, "ground_state": {"method": "r²SCAN", "program": "dft", "energy_above_hull_meV_per_atom": 128, "magnetic_order": "none"}, "notes_on_the_results": {"notes": ["A reflectance is a flat surface's at normal incidence, and the colour is that of its mirror reflection in daylight. They and ε are means over polarisations. The film is free-standing, and the sunlight is AM1.5G. The sphere is far smaller than the wavelength, and a value for a range is a mean over photon energy.", "The crystal is so anisotropic that the film is calculated from the whole tensor of ε, and not from its mean. The film's value is the daylight that passes through flat grains which are much wider than the wavelength, averaged over all their orientations, for unpolarised light that falls face on. A single crystal 10 nm thick would pass 31 to 36%, depending on its orientation. A film whose grains are far smaller than its thickness would pass 33%, by Bruggeman's effective medium. We haven't tested either model of the grains against a measured film, and grains of a size between them can give a value outside both.", "The free electrons' plasma energy is 4.42 eV (5.4 across c and 0.8 along c). The plasmon is given for light polarised across c, where the crystal conducts best. That polarisation's ε₁ first rises through zero at 3.28 eV, but with an ε₂ of 3.7 that is too damped to count as a plasmon. With such a loss a zero counts only if its width is under a fifth of its energy, and this one's width is 0.96 eV. The lowest zero that is sharp, or has little loss, is the plasmon at 15.54 eV.", "Up to 8 eV, the mean ε₂ of the transitions between bands has local peaks of 20 at 0.6 eV, 17 at 1.4 eV and 11 at 4.7 eV. For light polarised across c, the ε₂ of the transitions between bands is already over 1 at 0.3 eV, the lowest energy that is looked at, so no onset is given. A clear window, in which it stays under 1 just above the plasmon, is looked for only where the plasmon lies under 5 eV.", "At 633 nm, by axis, ε is −3.6 + 12i across c and 13 + 10i along c. Depending on the polarisation, it reflects 53% across c and 39% along c, a contrast of 14 points.", "Between 0.5 and 5 eV, a small sphere of it in water absorbs with its most prominent peak at 3.12 eV, where its cross-section for each volume is 47 μm² per μm³ and ε is −1.2 + 4.3i for the polarisation that absorbs most. The sphere's plasmon needs ε₁ near −3.5 and a small ε₂.", "From 0.3 eV, the lowest energy that is looked at, to 1.01 eV the crystal is hyperbolic: ε₁ is negative for one polarisation and positive for another, and in both larger in size than ε₂. The loss matters least at 0.84 eV, where ε is −31 + 19i across c and 13 + 7.2i along c. Its upper end is set by the negative ε₁, and just beyond it ε is −13 + 14i across c."]}, "run_times": {"this_property": ["r²SCAN single point with independent-particle optics (8 atoms, 432 k-points, 113 bands, k·p interpolation between the k-points): 31 s on 4 vCPUs (AMD EPYC)."]}}